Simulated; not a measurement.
{"formula": "CaCoC2", "space_group": "Cc", "property": "band gap", "method": {"name": "HSE06, without phonons or spin–orbit coupling", "program": "dft", "known_error": "In our tests on 44 magnetic insulators of 3d metals, HSE06 missed the measured gap, mostly an edge of absorption, by 0.7 eV on average, and was usually too wide."}, "notes": ["The least direct gap is taken within one spin.", "HSE06 can open a false gap in a magnetic chalcogenide, pnictide or intermetallic compound of V, Cr, Fe, Co or Ni that is really a metal, or make a real gap far too wide: in one of our tests three times the measured one.", "Coordinates of k are in the reciprocal axes of the conventional cell.", "The remaining notes are on the crystal's structure and ground state.", "r²SCAN puts the magnetic metals Cr, Fe and Co too low in energy beside many of their compounds, so one that has been made can seem unstable, most of all where that element is among its competing phases.", "r²SCAN can give a metal moments that are too large, or that the real one lacks, and can choose the wrong order."], "caution": "The crystal's structure or ground state is in some doubt; see the notes after the results.", "values": {"band_gap_eV": 0.57, "gap_type": "between opposite spins", "valence_top_at": "zone-boundary point k = (0.5, 0.5, −0.5)", "conduction_bottom_at": "zone-boundary point k = (0, 1, 0)", "least_direct_gap_eV": 0.9, "least_direct_gap_at": "zone-boundary point k = (0.5, 0.5, −0.5)"}, "structure": {"cell": {"a": 5.354, "b": 5.253, "c": 7.259, "beta": 101.52}, "sites": [["Ca", "4a", 0, 0.0698, 0], ["Co", "4a", 0.0469, 0.4401, 0.6942], ["C", "4a", 0.3165, 0.1861, 0.7747], ["C", "4a", 0.462, 0.0778, 0.9284]], "relaxed_in": "r²SCAN", "starting_structure": "a calculated one from the Alexandria database"}, "ground_state": {"method": "r²SCAN", "program": "dft", "energy_above_hull_meV_per_atom": 62, "band_gap_eV": 0.0, "magnetic_order": "ferromagnetic"}, "notes_on_the_results": {"notes": ["The valence top is in the minority spin, and the conduction bottom in the other.", "The structure was relaxed as a metal's, since r²SCAN leaves it no gap.", "The remaining notes are on the crystal's structure and ground state.", "Another structure of this formula, one from OQMD in space group Amm2, lies 5 meV per atom below the crystal."]}, "run_times": {"this_property": ["HSE06 single point with band energies, 2 runs (8 atoms, 147 k-points, spin-polarised): 67 s (bands at 7 k-points) and 76 s (bands at 8 k-points) on 16 vCPUs (Intel Xeon).", "HSE06 single point (8 atoms, 147 k-points, spin-polarised): 47 s on 16 vCPUs (Intel Xeon).", "Together these used 51 vCPU-minutes."]}}